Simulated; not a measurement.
{"defect": "a dangling bond on In, backed by two P and one O", "passivant": "H", "place": "0.4 Å into the InP from interface 1, the upper cation-terminated (001) face of InP under Al₂O₃", "stack": "Al₂O₃ on In-terminated InP(001)", "series": ["one dangling bond's passivants (at H114, a dangling bond on In, backed by two P and one O) in a stack of Al₂O₃ on In-terminated InP(001), by the passivant", "H on the dangling bonds in a stack of Al₂O₃ on In-terminated InP(001)"], "model": "The clean cell has 262 atoms and is 11.8 × 11.8 Å in the plane. It repeats 19 Å of InP and 13 Å of amorphous Al₂O₃, with no vacuum. The cell is a periodic stack of 19 Å of InP(001), at its own r²SCAN lattice in the plane, and 13 Å of amorphous Al₂O₃, of about 3.2 g/cm³. The channel's two faces have 34 In–O and 2 In–H bonds. The film has just enough oxygen to close every shell. The learned potentials NEP89 and PET-MAD melted the film and cooled it over about 140 ps, with restraints that kept the faces' chosen bonds, the layers and a small dipole, and kept it from crystallising. It was chosen from several such quenches for a clean gap and a weak field in the channel, in r²SCAN, as Al₂O₃ on cation-terminated In₀.₅Ga₀.₅As(001), whose elements were then changed. r²SCAN made and undid 12 defects in it, to let it settle, and relaxed its atoms and its period. A real interface has many local structures, and this is only one model. The disorder of so small a cell leaves a built-in field of about 0.5 V/nm in the film, in HSE06, which shifts its levels with depth.", "method": "Plane-wave PAW DFT in our DFT code, with waves that fade out about a cutoff of 510 eV and end at 561, the one k-point (¼, ¼, ¼) and 0.01 eV of Gaussian smearing. The meta-GGA r²SCAN and the screened hybrid HSE06 each relaxed all the atoms, at a fixed lattice. The learned potential PET-MAD, which knows no charge, relaxed 9 starts of the bare defect and 13 with the passivant, and proposed their forms. Rough neutral single points, and then the relaxed states' orbitals, suggested which charges could be stable with the Fermi level between about -1.6 and 2.9 eV on HSE06's scale below. No charge past ±4 was tried, nor past ±2 in a cell that differs from the clean one only by an O atom or an added H. r²SCAN relaxed the likeliest forms, and any that were built by rule, with the charge +1, 0 or −1 when bare and 0 with the passivant. In each charge that the passivated one held, it also relaxed any new form among the lowest two that another learned potential found from those forms and 32 or more distortions. HSE06 relaxed the lowest of them, and further starts. Each charge's lowest state was then solved again with a free spin and a search for lower electronic states. A charge counts only if it stays at the defect, and its periodic images are removed by this study's own solution of Komsa and Pasquarello's model for layered dielectrics. The single points are only of the charges that HSE06 holds. So small a cell can't show a shallow level. A layer's band edges are calculated apart, in the same functional on a k-mesh, and lined up by the potential at its inner atoms. They are the bulk material's, and lack a thin layer's confinement, though a monolayer's are those of the lone sheet. A crystal's have r²SCAN's shift from spin–orbit coupling, which nothing else has, and a glass's lie in the tails of its bands. No energy has vibrations or temperature.", "known_errors": "Against 10 measured activation energies of H₂'s reaction with dangling bonds and of the H's loss, with zero-point terms, HSE06 was 0.35 eV off on average (16% of their size). That missed our marks, but beat predicting no change between like cases. The others' mean misses were: HISS 0.36 eV (17%), r²SCAN 0.39 eV (18%). At the Si and Ge of a channel, its barriers counted from H₂ in the gas were on average 0.33 eV too low (21%), and its energies to free an H atom 0.48 eV too high (18%). Some of the measured barriers count from H₂ dissolved in the oxide, which could move that first error by 0.1 eV (6%) either way. Those are all in Si, SiGe, SiC or SiO₂, and no other material's, passivant's or step's energy was checked. r²SCAN's anharmonic X–H stretches were on average 2.6% from 12 measured ones, some of them on free surfaces. That failed our check, as it did no better between like cases than predicting no change. Against 10 measured levels of dangling bonds at Si and SiC under SiO₂, HSE06 was 0.58 eV off on average (28% of the gap). That failed our check, as it did no better between like cases than predicting no change. On Si its +1/0 levels were on average 0.31 eV too low (28%), and its 0/−1 levels 0.13 eV too high (12%). On SiC those of a C adatom over a second-layer C, which may not be the measured centre, were 2.01 eV too high (62%). Against 46 measured levels of main-group defects in bulk crystals, placed in the middle of such stacks' channels, HSE06 gave a value for 43, and was 0.13 eV off on average (7% of the gap). That missed our marks, but beat predicting no change between like cases. Against 24 measured levels of transition metals placed likewise, HSE06 was 0.18 eV off on average (13% of the gap). That passed our check. Against 9 measured levels in insulators, which are less surely assigned, HSE06 gave a value for 7, and was 0.54 eV off on average (8% of the insulator's calculated gap), mostly too low. That missed our marks, but beat predicting no change between like cases. Against 36 measured valence offsets at insulators, HSE06 was 0.73 eV off on average (36% of their size), mostly too low. That missed our marks, but beat predicting no change between like cases. HSE06's isotropic hyperfine couplings were a median of 22% from 9 measured ones. That missed our marks, but beat predicting no change between like cases. This stack's HSE06 barrier for electrons from the valence edge of InP into amorphous Al₂O₃, as a mean over its interfaces, is 0.16 eV (4%) over the median of 2 laboratories' measurements, which span 0.6 eV. A 4×4 k-mesh moved r²SCAN's formation energies of seven defects by up to 0.03 eV (about 1%) in a stack on Si that is 12 Å wide, and a Si vacancy's by 0.18 eV (about 5%) in one of 11 Å. The search for forms had one round unless the method says two, and it can miss a lower one, above all in a glass. After one round, a harder search put some charge over 0.1 eV lower in r²SCAN in 18 of 70 random defects, by 0.55 eV on average (19% of those formation energies) and up to 1.3. After two, a third round did so in 8 of 50 others, by 0.47 eV on average (23% of those formation energies) and up to 1.0. A state with fewer than two unpaired electrons had our DFT code's light search for lower electronic states, and its standard one lowered none of 180 such states. In 139 defects, VASP's r²SCAN levels on the same structures differed by 0.02 eV on average (0.8% of the first layer's HSE06 gap). In 73 cases drawn at random, a wider search from another seed found a passivated form over 0.1 eV lower in r²SCAN for 21, by up to 3.44 eV (74% of its binding energy). In 69 cases, VASP's r²SCAN binding energy on the same structures differed by 0.03 eV on average (0.5%).", "notes": ["The passivated site is the clean stack's own, which was built round this H.", "In each charge the search preferred forms in which the passivant stays as a cap on that atom. One with other bonds can be lower.", "The lone interstitial: In HSE06's charge +1 it brings the new bond P57–H263. In HSE06's charge −1 it brings the new bond In66–H263.", "Bare: In HSE06's charge +1 the stack has rebonded well beyond the defect, and an atom over 5 Å away has moved by over 1 Å. Its energy and levels include that rearrangement.", "Bare: At a level outside the gap of InP, one of the two charges would in time give its carrier to those bands. It stays at the defect here, since this thin cell's gap is wider or its own atoms hold it.", "With the passivant: No other charge was run, as no form had an orbital at the defect that could take one in that range. This cell can't show a shallow level.", "With the passivant: The defect may have further levels in its own layer's wider gap, since a charge whose orbital lies in the bands of InP can't be kept on it here."], "conventions": "Edges, levels and orbitals count from each functional's own valence edge of InP, where that layer comes nearest to the bare defect, though a lone interstitial inside that layer counts from the edge at its own place. A built-in field makes that edge vary with depth, which moves any energy that changes the charge. A binding energy is what it takes to remove the passivant, and a reaction energy is negative where passivation gives energy off. An energy at an edge or at mid-gap has the Fermi level there in InP, and each defect in its lowest held charge. Atoms keep their numbers in the clean stack, added ones follow those, and z runs across the layers. Each near atom is at its periodic image nearest the defect, so a bond may cross the cell's edge. An IAO charge is an atom's charge in our DFT code's intrinsic atomic orbitals.", "band_edges_eV": {"HSE06": {"InP": {"valence": 0.0, "conduction": 1.32}, "amorphous Al₂O₃": {"valence": -1.72, "conduction": 3.72}}, "HISS": {"InP": {"valence": 0.0, "conduction": 1.7}, "amorphous Al₂O₃": {"valence": -2.18, "conduction": 4.32}}, "TASK": {"InP": {"valence": 0.0, "conduction": 1.78}, "amorphous Al₂O₃": {"valence": -1.25, "conduction": 4.87}}, "r²SCAN": {"InP": {"valence": 0.0, "conduction": 1.0}, "amorphous Al₂O₃": {"valence": -1.15, "conduction": 3.22}}, "G₀W₀ from HSE06, in the bulk crystal, on HSE06's scale, with no like correction to the defect's levels": {"known_error": "G₀W₀'s edges aren't shown to be better than the hybrids'. It has no vertex terms or vibrations, its gap of Si is 1.41 eV, or 26% over the 1.12 measured at room temperature, and a start from r²SCAN made seven crystals' gaps 6 to 15% narrower.", "InP": {"valence": -0.57, "conduction": 0.9}}}, "binding_energy_eV": {"against a free H atom": {"with both in charge 0": {"HSE06": 2.76, "HISS": 2.85, "r²SCAN": 2.8}, "at mid-gap": {"HSE06": 2.11, "HISS": 2.21, "r²SCAN": 2.31}, "at the conduction edge": {"HSE06": 2.76, "HISS": 2.85, "r²SCAN": 2.8}}, "against interstitial H, as found at one place 9.1 Å into the InP": {"at the conduction edge, where HSE06 gives that the charge −1": {"HSE06": 1.88, "r²SCAN": 1.86}}}, "effect on the gap of InP": {"bare, it has a deep level in the gap; with the passivant, it is neutral across the gap": ["HSE06", "HISS", "r²SCAN"]}, "lowest_held_charges_as_the_Fermi_level_rises_through_that_gap": {"bare": {"HSE06": ["+1", "0"], "HISS": ["+1", "0"], "TASK": ["+1", "0", "−1"], "r²SCAN": ["+1", "0"]}, "passivated": {"HSE06": ["0"], "HISS": ["0"], "r²SCAN": ["0"]}}, "charge_transition_levels_eV": {"bare": {"0/−1": {"HSE06": 1.44, "HISS": 1.72, "TASK": 1.39, "r²SCAN": 1.17}}, "passivated": "No deep level was found."}, "agreement_of_the_functionals": {"spread_of_the_binding_energy_at_mid-gap": "0.20 eV, or 9% of HSE06's binding energy", "all_give_the_reaction_with_the_elements_one_sign": true, "all_give_one_effect_on_the_gap": true}, "bare_at_mid-gap_in_HSE06": [{"charge": "+1", "net_spin_moment_mu_B": 0, "atoms": [{"atom": "In102", "bonds_angstrom": {"O108": 2.072, "P94": 2.462, "P93": 2.551}, "bond_angles_degrees": [110.5, 121.4, 124.2], "iao_charge": 0.74, "iao_charge_in_the_clean_stack": 0.58}, {"atom": "P94", "bonds_angstrom": {"In102": 2.462, "In81": 2.561, "In86": 2.586}, "bond_angles_degrees": [90.2, 100.1, 109.5], "iao_charge": -0.36, "iao_charge_in_the_clean_stack": -0.35}, {"atom": "In97", "bonds_angstrom": {"O109": 2.044, "O107": 2.089, "O112": 2.211, "P91": 2.562}, "bond_angles_degrees": [81.3, 96.4, 103.8, 114.3, 116.6, 141.4], "iao_charge": 1.03, "iao_charge_in_the_clean_stack": 0.86}, {"atom": "In99", "bonds_angstrom": {"O105": 2.066, "O111": 2.146, "P89": 2.468, "P96": 2.773}, "bond_angles_degrees": [81.9, 103.3, 106.0, 113.2, 118.3, 134.4], "iao_charge": 0.9, "iao_charge_in_the_clean_stack": 1.0}, {"atom": "O184", "bonds_angstrom": {"Al202": 1.724, "Al143": 1.806, "Al207": 1.85}, "bond_angles_degrees": [88.0, 131.8, 132.0], "iao_charge": -0.91, "iao_charge_in_the_clean_stack": -0.9}, {"atom": "O112", "bonds_angstrom": {"Al180": 1.783, "In100": 2.121, "In97": 2.211}, "bond_angles_degrees": [105.9, 120.6, 126.3], "iao_charge": -0.86, "iao_charge_in_the_clean_stack": -0.88}, {"atom": "Al143", "bonds_angstrom": {"O105": 1.723, "O162": 1.746, "O238": 1.783, "O184": 1.806}, "bond_angles_degrees": [85.5, 94.9, 107.0, 110.3, 118.0, 131.8], "iao_charge": 1.31, "iao_charge_in_the_clean_stack": 1.32}], "new_bonds_angstrom": {"In97–O112": 2.21, "Al143–O184": 1.81}, "broken_bonds_angstrom": {"P94–In97": 3.37, "In99–O184": 3.08, "O112–Al143": 2.78}, "largest_move_of_a_host_atom_angstrom": {"within 5 Å": 0.6, "beyond": 1.04}, "localised_orbitals": [{"eV": 2.22, "spin": "both", "filling": 0.0, "share_on_the_near_atoms": 0.56, "largest_shares": {"In102": 0.24, "P93": 0.05, "In85": 0.04, "In86": 0.04}}], "included_correction_for_periodic_images_eV": 0.06}], "passivated_in_HSE06": [{"charge": "0", "net_spin_moment_mu_B": 0, "atoms": [{"atom": "In102", "bonds_angstrom": {"H114": 1.726, "O108": 2.145, "P94": 2.555, "P93": 2.619}, "bond_angles_degrees": [101.6, 103.7, 107.4, 111.8, 115.7, 117.2], "iao_charge": 0.58, "iao_charge_in_the_clean_stack": 0.58}, {"atom": "H114", "bonds_angstrom": {"In102": 1.726}, "iao_charge": -0.14, "iao_charge_in_the_clean_stack": -0.14}], "distances_across_the_defect_angstrom": {"In102–H114": 1.73}, "largest_move_of_a_host_atom_angstrom": {"within 5 Å": 0.0, "beyond": 0.0}, "included_correction_for_periodic_images_eV": 0.0, "near_atoms_angstrom": {"H114": [0.38, 0.53, 0.56], "In102": [-0.38, -0.53, -0.56], "O108": [-1.45, -2.11, 0.43], "P93": [-1.77, 1.08, -2.09], "P94": [1.2, -1.85, -2.08], "O182": [-0.7, -0.46, 2.98], "Al241": [-1.27, -2.1, 2.24], "O231": [2.18, -1.05, 2.29], "Al147": [1.02, -0.27, 3.42], "O111": [3.28, 1.08, 1.19], "Al145": [3.71, -0.6, 1.52], "O167": [-2.98, -1.34, 2.41], "In99": [3.1, 2.65, -0.26], "O115": [-3.17, 2.31, 1.24], "Al130": [-2.54, 0.15, 3.41], "O155": [1.68, 1.37, 3.68], "In101": [-3.16, -3.17, -0.26], "Al202": [3.01, 1.97, 2.68], "O184": [2.5, 3.42, 1.9]}}], "hydrogen's_vibrations_in_r²SCAN": {"charge": "0", "stretches_with_only_that_bond's_atoms_moving_per_cm": [{"bond": "In102–H114", "length_angstrom": 1.73, "with_H": {"harmonic": 1760, "anharmonic_fundamental": 1702}, "with_D": {"harmonic": 1251, "anharmonic_fundamental": 1221}}], "harmonic_modes_of_its_H_with_all_other_atoms_held_per_cm": [443, 505, 1755], "their_zero_point_energy_eV": {"H": 0.168, "D": 0.119}}, "run_times": ["r²SCAN relaxation in our DFT code, 32 runs (261 to 263 atoms): 101 to 623 s each on 16 vCPUs (AMD EPYC, Intel Xeon).", "search of the defect's forms with the learned potential PET-MAD, 4 runs (261 to 263 atoms): 143 to 534 s each on 16 vCPUs (AMD EPYC).", "r²SCAN single point with a search for lower states in our DFT code, 8 runs (261 to 263 atoms): 168 to 604 s each on 16 vCPUs (AMD EPYC, Intel Xeon).", "r²SCAN rough single points on the proposed forms in our DFT code, 7 runs (261 to 263 atoms): 124 to 189 s each on 16 vCPUs (AMD EPYC).", "HSE06 relaxation in our DFT code (262 atoms): 233 s on 32 vCPUs (AMD EPYC).", "HSE06 single point with a search for lower states in our DFT code, 3 runs (261 to 263 atoms): 45 to 54 s each on one H200.", "HSE06 relaxation in our DFT code, 6 runs (261 to 263 atoms): 19 to 47 s each on one H200.", "HSE06 relaxation in our DFT code, 4 runs (261 to 263 atoms): 17 to 31 s each on one H100.", "HSE06 single point with a search for lower states in our DFT code, 5 runs (261 to 263 atoms): 45 to 91 s each on one H100.", "HISS single point with a search for lower states in our DFT code, 3 runs (261 to 262 atoms): 61 to 99 s each on one H200.", "HISS single point with a search for lower states in our DFT code, 2 runs (261 to 262 atoms): 64 to 73 s each on one H100.", "TASK single point with a search for lower states in our DFT code, 4 runs (261 to 262 atoms): 163 to 592 s each on 16 vCPUs (AMD EPYC).", "relaxations with a learned potential, and not DFT, 7 runs (262 to 263 atoms): 5 to 13 s each on one shared H100.", "r²SCAN displacements of hydrogen in our DFT code (262 atoms): 825 s on 16 vCPUs (Intel Xeon)."]}